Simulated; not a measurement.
{"formula": "Rh4Zn2SnSi", "space_group": "P4/mmm", "property": "band gap", "method": {"name": "HSE06, without phonons or spin–orbit coupling", "program": "dft", "known_error": "In our tests HSE06 closed several narrow gaps, of up to 0.3 eV, and an optical one of 0.75 eV. A zero can also be false where the real crystal has a lower symmetry."}, "values": {"band_gap_eV": 0.0, "band_gap_with_spin_orbit_eV": null}, "structure": {"cell": {"a": 4.137, "c": 6.494}, "sites": [["Rh", "4i", 0, 0.5, 0.2277], ["Zn", "1a", 0, 0, 0], ["Zn", "1d", 0.5, 0.5, 0.5], ["Sn", "1b", 0, 0, 0.5], ["Si", "1c", 0.5, 0.5, 0]], "relaxed_in": "r²SCAN", "starting_structure": "a calculated one from the Open Quantum Materials Database"}, "ground_state": {"method": "r²SCAN", "program": "dft", "energy_above_hull_meV_per_atom": 38, "band_gap_eV": 0.0, "band_gap_with_spin_orbit_eV": 0.0, "magnetic_order": "none"}, "notes_on_the_results": {"notes": ["HSE06 with spin–orbit coupling wasn't run, since so plain a metal would have no gap with it either."]}, "run_times": {"this_property": ["HSE06 single point with band energies (8 atoms, 245 k-points, bands at 10 k-points): 35 s on 16 vCPUs (AMD EPYC)."]}}